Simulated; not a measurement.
{"formula": "MnMoF6", "space_group": "P-1", "property": "band gap and magnetic moments under pressure", "method": {"name": "r²SCAN+U (U = 1.7 eV on Mn and 2.7 eV on Mo), from cells of slightly less and more volume with the shape and atoms relaxed, at 0 K", "program": "dft", "known_error": "In our tests of r²SCAN on nine mostly stiff crystals without moments, the gap's dE/d ln V was on average 1.0 eV from the measured one and its dE/dP 7 meV per GPa, though a soft crystal's error per GPa can be many times that, and those tests say nothing of a magnet's slopes."}, "notes": ["The remaining notes are on the crystal's structure and ground state.", "The gap in r²SCAN+U may be too narrow, but a U on Mo or W can also open a gap in a crystal that is really a metal.", "r²SCAN+U can choose the wrong magnetic order, or give one to a crystal that really has none.", "With a U, an order of the d orbitals can distort a crystal far more than it really does."], "caution": "Some of these results are doubtful; see the notes after them.", "values": {"gap_slope_with_pressure_meV_per_GPa": -71.8, "gap_slope_with_log_volume_eV": 0.92, "least_direct_gap_slope_with_log_volume_eV": 0.87, "log_moment_slope_with_log_volume": 0.01, "hydrostatic_bulk_modulus_GPa": 12.8}, "structure": {"cell": {"a": 5.189, "b": 5.231, "c": 5.658, "alpha": 62.96, "beta": 62.72, "gamma": 60.74}, "sites": [["Mn", "1a", 0, 0, 0], ["Mo", "1h", 0.5, 0.5, 0.5], ["F", "2i", 0.1377, 0.7321, 0.7412], ["F", "2i", 0.2565, 0.614, 0.2659], ["F", "2i", 0.3822, 0.1266, 0.7461]], "relaxed_in": "r²SCAN+U (U = 1.7 eV on Mn and 2.7 eV on Mo)", "starting_structure": "a calculated one from the Open Quantum Materials Database"}, "ground_state": {"method": "r²SCAN+U", "program": "dft", "energy_above_hull_meV_per_atom": 0, "band_gap_eV": 1.8, "magnetic_order": "antiferromagnetic", "kind_of_order_is_decided_in_this_method": false}, "notes_on_the_results": {"notes": ["With 2% less and more volume (steps of 0.02 in ln V), and the shape and atoms relaxed, in the same magnetic order, the pressure changes by +0.29 and −0.22 GPa, which is a bulk modulus of 12.8 GPa. Each 1% of volume changes a by 0.60%, b by 0.59% and c by 0.10%, and the angles too.", "The r²SCAN+U gap changes by −19 meV when squeezed and by +17 meV when stretched, so dE/d ln V is 0.92 eV and dE/dP is −71.8 meV per GPa.", "The least direct gap changes by −19 meV when squeezed and by +16 meV when stretched, so its dE/d ln V is 0.87 eV and its dE/dP is −68.2 meV per GPa.", "The integral of the spin density's size, which is 0.86 μB per atom, changes by −0.02% when squeezed and by +0.02% when stretched, so d ln m/d ln V is 0.01.", "A slope of under 1 eV in the volume is within the method's error, so even its sign is unsure.", "The remaining notes are on the crystal's structure and ground state.", "The crystal's relaxation began in space group Fm-3m with 8 atoms in the primitive cell, and didn't keep that symmetry.", "The magnetic order is undecided, since the order that was lowest in rougher runs has no final run on this structure.", "The pattern of the opposed spins is in doubt, since the order that was lowest in rougher runs seems to lack a change of structure by which the ground state gained."]}, "run_times": {"this_property": ["r²SCAN+U relaxation in a fixed cell, 11 runs (16 atoms, 168 k-points, spin-polarised): from 27 s (4 steps) to 98 s (6 steps) on 16 vCPUs, summing to 9.7 min.", "r²SCAN+U single point with band energies, 3 runs (16 atoms, 168 k-points, bands at 65 k-points, spin-polarised): 24 to 25 s each on 16 vCPUs (AMD EPYC), summing to 73 s.", "Together these used 2.9 vCPU-hours."]}}